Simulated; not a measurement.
{"formula": "LaH2", "space_group": "Fm-3m", "property": "relaxed structure and ground state", "method": {"name": "LDA", "program": "dft", "in_general": "The crystal is relaxed with density functional theory in a plane-wave PAW code, using LDA, the local density approximation, with spin. DFT starts from a learned potential's guess (PET-MAD or PET-OMat) where that lies near the starting structure, and from the starting structure too where the guess goes far. A few collinear magnetic orders are tried wherever a moment survives, and the relaxation keeps the starting symmetry unless such an order lowers it. All this is at 0 K, for perfectly ordered crystals, without zero-point energy, spin–orbit coupling, a Hubbard U or long-range dispersion forces.", "caveats": ["Its PAW files were made for PBE, and in tests two programs' LDA formation energies typically differed by 0.01 eV per atom, and by 0.02 in oxides."]}, "structure": {"cell": {"a": 5.557}, "sites": [["La", "4a", 0, 0, 0], ["H", "8c", 0.25, 0.25, 0.25]], "relaxed_in": "LDA", "starting_structure": "a measured one from the Crystallography Open Database", "before_relaxation": {"space_group": "Fm-3m", "cell": {"a": 5.658}, "sites": [["La", "4a", 0, 0, 0], ["H", "8c", 0.25, 0.25, 0.25]]}}, "values": {"volume_Å3_per_atom": 14.3, "density_g_per_cm3": 5.45, "formation_energy_eV_per_atom": -0.751, "band_gap_eV": 0.0, "magnetic_order": "none"}, "measured": ["Measured at an unlisted temperature: a = 5.658 Å (Zeitschrift für Physikalische Chemie (Frankfurt Am Main) 114, 45, 1979; COD 1538926). The relaxed volume is 5.3% smaller."], "notes_on_the_results": {"notes": ["Relaxed LaH₂: space group Fm-3m, 3 atoms in the primitive cell, 14.30 Å³ per atom, 5.45 g/cm³", "Neighbours: La has 8 H at 2.41 Å and 12 La at 3.93 Å [LaH₈ cube]. H has 4 La at 2.41 Å.", "Formation energy: −0.751 eV per atom, from double hcp La (space group P6_3/mmc) and H₂ molecules.", "Magnetism: no moments. No lower state came from starting with parallel spins.", "Band gap (LDA): none, so it is a metal. The density of states at the Fermi level, averaged over about 0.1 eV, is 0.32 per eV per atom."]}, "run_times": {"this_calculation": ["LDA single point, 4 runs (3 atoms): from 3 s to 4 s (both of those: 9×9×9 k-mesh, spin-polarised, light settings) on 4 vCPUs, summing to 15 s.", "LDA relaxation, 2 runs (3 atoms): 5 s (1,024 k-points, 4 steps) and 8 s (17×17×17 k-mesh, 5 steps) on 4 vCPUs (Intel Xeon).", "LDA single point with band energies (3 atoms, 1,024 k-points, bands at 177 k-points): 5 s on 4 vCPUs (Intel Xeon).", "Together these used 2.2 vCPU-minutes."]}}